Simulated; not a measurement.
{"formula": "La3Ag3Zn", "space_group": "C2/m", "property": "relaxed structure and formation energy", "method": {"name": "r²SCAN", "program": "dft", "known_error": "On alloys and other crystals with few anions or none in our tests, it missed measured formation enthalpies by 0.05 eV per atom and volumes by 1.5% on average. Its competing phases and elements may have used any of our builds. Put on one zero, their energies agreed within 0.13 meV per atom in nine of ten, but about one magnetic run in fifty ended in another state."}, "notes": ["A learned potential took the relaxation's first steps, and DFT finished it. No distortion of lower symmetry was looked for, except any that an order of spins or orbitals brings, so the crystal may be unstable against one.", "The hull is built from a list of measured and predicted phases of these elements, in the same method. Most of those were relaxed by a learned potential and then loosely by DFT, which in a few left the potential's cell as it was.", "In our tests the cohesive energies of 22 transition metals missed by 0.4 eV per atom on average, and a compound carries its elements' errors in proportion.", "The states at the Fermi level are averaged over about 0.1 eV.", "A label such as La1 counts that element's sites, in the structure's order.", "The formation energy is relative to double hcp La, fcc Ag and hcp Zn.", "Our list of phases has no other structure of this formula, so none was compared."], "caution": "Some of these results are doubtful; see the notes after them.", "structure": {"cell": {"a": 10.982, "b": 4.52, "c": 15.818, "beta": 108.08}, "sites": [["La", "4i", 0.0448, 0, 0.3942], ["La", "4i", 0.1045, 0, 0.9199], ["La", "4i", 0.2521, 0, 0.2368], ["Ag", "4i", 0.3625, 0, 0.4562], ["Ag", "4i", 0.3917, 0, 0.9216], ["Ag", "4i", 0.4573, 0, 0.7607], ["Zn", "4i", 0.2519, 0, 0.6064]], "relaxed_in": "r²SCAN", "before_relaxation": {"source": "a calculated one from the Alexandria database", "space_group": "C2/m", "cell": {"a": 11.106, "b": 4.505, "c": 15.848, "beta": 107.97}, "sites": [["La", "4i", 0.0444, 0, 0.3939], ["La", "4i", 0.1054, 0, 0.9202], ["La", "4i", 0.2465, 0, 0.2357], ["Ag", "4i", 0.3643, 0, 0.4553], ["Ag", "4i", 0.3906, 0, 0.9217], ["Ag", "4i", 0.4645, 0, 0.762], ["Zn", "4i", 0.2534, 0, 0.6089]]}}, "values": {"formation_energy_eV_per_atom": -0.278, "energy_above_hull_meV_per_atom": 26, "cohesive_energy_eV_per_atom": 3.4, "band_gap_eV": 0.0, "states_at_fermi_level_per_eV_per_atom": 0.87, "unenhanced_sommerfeld_coefficient_mJ_per_K2_per_mol_of_atoms": 2.05, "density_g_per_cm3": 7.17, "volume_Å3_per_atom": 26.66, "magnetic_order": "ferromagnetic", "kind_of_order_is_decided_in_this_method": false, "net_moment_μB_per_formula_unit": 0.55, "dimensions_of_bonding": 3, "is_polar": false, "nearest_neighbours_Å": {"Ag–Zn": 2.63, "Ag–Ag": 2.85, "La–Ag": 3.15, "La–Zn": 3.18}, "neighbours": {"La1": "4 Zn (2 at 3.18, 1 at 3.26 and 1 at 3.42 Å), 7 Ag at 3.20 to 3.36 Å and 4 La (1 at 3.77, 1 at 3.86 and 2 at 4.08 Å)", "La2": "7 Ag at 3.15 to 3.40 Å and 6 La at 3.91 to 4.09 Å", "La3": "6 Ag at 3.18 to 3.38 Å, 2 Zn at 3.37 Å and 6 La at 3.86 to 4.08 Å", "Ag1": "3 Zn (2 at 2.63 and 1 at 2.99 Å), 1 Ag at 2.90 Å and 6 La at 3.20 to 3.36 Å", "Ag2": "2 Ag at 2.85 Å (114° apart) and 7 La at 3.15 to 3.38 Å", "Ag3": "1 Zn at 2.76 Å, 1 Ag at 2.85 Å and 7 La at 3.18 to 3.40 Å", "Zn": "4 Ag (2 at 2.63, 1 at 2.76 and 1 at 2.99 Å) and 6 La at 3.18 to 3.42 Å"}, "lowest_mixture_of_other_formulas": [{"formula": "LaAg", "space_group": "Pnma", "share_of_atoms": 0.571, "formation_energy_eV_per_atom": -0.268, "structure_is_by_analogy": true}, {"formula": "LaAgZn", "space_group": "Imm2", "share_of_atoms": 0.429, "formation_energy_eV_per_atom": -0.352, "structure_is_by_analogy": true}], "energy_above_that_mixture_meV_per_atom": 26}, "notes_on_the_results": {"notes": ["The magnetic order is undecided, since a rougher run with opposed spins, which are slight within the atomic spheres, ended near or below parallel spins and wasn't followed up. DFT often gives a metal weak moments that the real one lacks, so this one's may not be real."]}, "run_times": {"relaxation_and_ground_state": ["The learned potential PET-MAD, first guess at the structure, which DFT may not use (14 atoms): 16 s on 4 vCPUs (AMD EPYC).", "r²SCAN single point (14 atoms, 36 k-points, spin-polarised): 45 s on 4 vCPUs (AMD EPYC).", "r²SCAN single point, 12 runs: from 9 s (14 atoms, 120 k-points, light settings) to 88 s (28 atoms, 60 k-points, spin-polarised, light settings) on 16 vCPUs (AMD EPYC), summing to 8.3 min.", "r²SCAN relaxation, 4 runs (14 atoms): from 15 s (120 k-points, 4 steps) to 2.9 min (120 k-points, spin-polarised, 6 steps) on 16 vCPUs, summing to 4.7 min.", "r²SCAN single point with band energies (14 atoms, 288 k-points, bands at 215 k-points, spin-polarised): 2.5 min on 16 vCPUs (AMD EPYC).", "Together these used 4.2 vCPU-hours."]}}